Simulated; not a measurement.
{"formula": "K2Zn(CN)4", "space_group": "Fd-3m", "property": "relaxed structure and ground state", "method": {"name": "HSEsol", "program": "dft", "in_general": "The crystal is relaxed with density functional theory in a plane-wave PAW code, using HSEsol, a hybrid of PBEsol with a quarter of exact exchange at short range, with spin. DFT starts from a learned potential's guess (PET-MAD or PET-OMat) where that lies near the starting structure, and from the starting structure too where the guess goes far. A few collinear magnetic orders are tried wherever a moment survives, and the relaxation keeps the starting symmetry unless such an order lowers it. All this is at 0 K, for perfectly ordered crystals, without zero-point energy, spin–orbit coupling, a Hubbard U or long-range dispersion forces. Here r²SCAN relaxes each crystal first and searches its magnetic orders. HSEsol then relaxes it again on a coarser k-mesh, and its energy is corrected to the usual mesh by the change that r²SCAN shows between the two. In HSE06, where we tested it, that leaves an error of about 2 meV per atom in an insulator, and up to 20 in a metal. Where both functionals give a crystal no moments and a gap of over 0.15 eV, and r²SCAN shows that the coarser mesh displaces its structure, that is corrected in the same way.", "caveats": ["HSEsol keeps HSE06's screening length, which HSE06's authors chose partly by its agreement with 13 solids' measured band gaps, and this crystal may have been among them."]}, "structure": {"origin_choice": 2, "cell": {"a": 12.457}, "sites": [["K", "16c", 0, 0, 0], ["Zn", "8b", 0.375, 0.375, 0.375], ["C", "32e", 0.2825, 0.2825, 0.2825], ["N", "32e", 0.2289, 0.2289, 0.2289]], "relaxed_in": "HSEsol", "starting_structure": "a calculated one from the Materials Project", "before_relaxation": {"space_group": "Fd-3m", "origin_choice": 2, "cell": {"a": 12.698}, "sites": [["K", "16c", 0, 0, 0], ["Zn", "8b", 0.375, 0.375, 0.375], ["C", "32e", 0.2835, 0.2835, 0.2835], ["N", "32e", 0.2301, 0.2301, 0.2301]]}}, "values": {"volume_Å3_per_atom": 21.97, "density_g_per_cm3": 1.7, "formation_energy_eV_per_atom": -0.105, "band_gap_eV": 7.81, "least_direct_gap_eV": 7.9, "magnetic_order": "none"}, "notes_on_the_results": {"notes": ["Relaxed K₂Zn(CN)₄: space group Fd-3m, 22 atoms in the primitive cell, 21.97 Å³ per atom, 1.70 g/cm³", "Neighbours: K has 6 N at 2.88 Å [KN₆ octahedron, angles 79 to 101°]. Zn has 4 C at 2.00 Å [ZnC₄ tetrahedron]. C has 1 N at 1.16 Å and 1 Zn at 2.00 Å (N–C–Zn 180°). N has 1 C at 1.16 Å and 3 K at 2.88 Å.", "Formation energy: −0.105 eV per atom, from bcc K (space group Im-3m), hcp Zn (space group P6_3/mmc), graphite (space group P6_3/mmc) and N₂ molecules.", "Magnetism: no moments.", "r²SCAN had relaxed the crystal to 22.23 Å³ per atom.", "Band gap (HSEsol): 7.81 eV, indirect, from X to Γ. The least direct gap is 7.90 eV, at X. On this structure r²SCAN's gap is 6.59 eV, and its least direct gap is 6.66 eV."]}, "run_times": {"this_calculation": ["The learned potential PET-MAD, first guess at the structure, which DFT may not use (22 atoms): 9 s on 4 vCPUs (AMD EPYC).", "r²SCAN single point, 4 runs (22 atoms): from 9 s (5×5×5 k-mesh) to 19 s (3×3×3 k-mesh, spin-polarised) on 4 vCPUs, summing to 54 s.", "r²SCAN relaxation (22 atoms, 3×3×3 k-mesh, 5 steps): 10 s on 4 vCPUs (AMD EPYC).", "HSEsol relaxation (22 atoms, 2×2×2 k-mesh, 3 steps): 68 s on 16 vCPUs (AMD EPYC).", "r²SCAN single point with band energies (22 atoms, 3×3×3 k-mesh, bands at 22 k-points): 8 s on 16 vCPUs (AMD EPYC).", "r²SCAN single point with band energies, 2 runs (22 atoms, 3×3×3 k-mesh): 12 s (bands at 11 k-points) and 17 s (bands at 18 k-points) on 4 vCPUs (Intel Xeon).", "HSEsol single point (22 atoms, 16 k-points): 22 s on 16 vCPUs (AMD EPYC).", "Together these used 33 vCPU-minutes."]}}